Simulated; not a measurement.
{"formula": "ScZnIn2", "space_group": "Ama2", "property": "relaxed structure and formation energy", "method": {"name": "r²SCAN", "program": "dft", "known_error": "On alloys and other crystals with few anions or none in our tests, it missed measured formation enthalpies by 0.05 eV per atom and volumes by 1.5% on average. Its competing phases and elements may have used any of our builds. Put on one zero, their energies agreed within 0.13 meV per atom in nine of ten, but about one magnetic run in fifty ended in another state."}, "notes": ["The hull is built from a list of measured and predicted phases of these elements, in the same method. Most of those were relaxed by a learned potential and then loosely by DFT, which in a few left the potential's cell as it was.", "In our tests the cohesive energies of 22 transition metals missed by 0.4 eV per atom on average, and a compound carries its elements' errors in proportion.", "The states at the Fermi level are averaged over about 0.1 eV.", "A label such as In1 counts that element's sites, in the structure's order.", "The formation energy is relative to hcp Sc (ferromagnetic in r²SCAN, unlike the real metal; the moments lower that metal by about 40 meV per Sc atom), hcp Zn and tetragonal In."], "structure": {"cell": {"a": 5.043, "b": 10.725, "c": 6.083}, "sites": [["Sc", "4b", 0.25, 0.1673, 0], ["Zn", "4b", 0.25, 0.4231, 0.2536], ["In", "4b", 0.25, 0.1584, 0.5131], ["In", "4b", 0.25, 0.4151, 0.7466]], "relaxed_in": "r²SCAN", "before_relaxation": {"source": "a calculated one from the Open Quantum Materials Database", "space_group": "Ama2", "cell": {"a": 5.086, "b": 10.793, "c": 6.136}, "sites": [["Sc", "4b", 0.25, 0.1665, 0], ["Zn", "4b", 0.25, 0.4223, 0.2539], ["In", "4b", 0.25, 0.1599, 0.5128], ["In", "4b", 0.25, 0.4151, 0.7479]]}}, "values": {"formation_energy_eV_per_atom": -0.304, "energy_above_hull_meV_per_atom": 86, "cohesive_energy_eV_per_atom": 2.88, "band_gap_eV": 0.0, "states_at_fermi_level_per_eV_per_atom": 0.31, "unenhanced_sommerfeld_coefficient_mJ_per_K2_per_mol_of_atoms": 0.74, "density_g_per_cm3": 6.86, "volume_Å3_per_atom": 20.56, "magnetic_order": "none", "dimensions_of_bonding": 3, "is_polar": true, "nearest_neighbours_Å": {"Zn–In": 2.92, "Sc–In": 2.96}, "neighbours": {"Sc": "8 In at 2.96 to 3.14 Å and 4 Zn (1 at 3.02, 2 at 3.09 and 1 at 3.15 Å) [anticuboctahedron]", "Zn": "6 In at 2.92 to 3.25 Å, 2 Zn at 3.01 Å and 4 Sc (1 at 3.02, 2 at 3.09 and 1 at 3.15 Å) [anticuboctahedron]", "In1": "4 Zn (1 at 2.92, 2 at 3.04 and 1 at 3.25 Å), 4 Sc (1 at 2.96, 1 at 3.12 and 2 at 3.14 Å) and 4 In (1 at 3.07 and 3 at 3.10 Å) [anticuboctahedron]", "In2": "2 Zn at 3.00 and 3.09 Å, 4 Sc (2 at 3.06, 1 at 3.07 and 1 at 3.09 Å) and 6 In (1 at 3.07, 3 at 3.10 and 2 at 3.11 Å) [anticuboctahedron]"}, "lowest_mixture_of_other_formulas": [{"formula": "ScIn3", "space_group": "Pm-3m", "share_of_atoms": 0.56, "formation_energy_eV_per_atom": -0.396, "structure_is_from": "the Materials Project"}, {"formula": "ScZnIn", "space_group": "P6_3mc", "share_of_atoms": 0.24, "formation_energy_eV_per_atom": -0.479, "structure_is_from": "OQMD"}, {"formula": "Sc3Zn17", "space_group": "Im-3", "share_of_atoms": 0.2, "formation_energy_eV_per_atom": -0.263, "structure_is_from": "the Materials Project"}], "energy_above_that_mixture_meV_per_atom": 85}, "notes_on_the_results": {"notes": ["DFT reaches this structure both by itself and after a learned potential has taken the relaxation's first steps. No distortion of lower symmetry was looked for, except any that an order of spins or orbitals brings, so the crystal may be unstable against one.", "The crystal lies 86 meV per atom above another structure of this formula, one from Alexandria in space group P4/mmm. That structure has a formation energy of −0.390 eV per atom and 20.3 Å³ per atom, and is listed with 4 atoms in its primitive cell. On its own mesh of k-points, that structure's gap is zero in r²SCAN.", "No lower state came from starting with parallel or opposed spins."]}, "run_times": {"relaxation_and_ground_state": ["The learned potential PET-MAD, first guess at the structure, which DFT may not use (8 atoms): 15 s on 4 vCPUs (AMD EPYC).", "r²SCAN single point, 14 runs (8 atoms): from 13 s (192 k-points, light settings) to 56 s (576 k-points) on 4 vCPUs (Intel Xeon), summing to 8.1 min.", "r²SCAN single point, 8 runs (16 atoms, 96 k-points, spin-polarised, light settings): 9 to 21 s each on 16 vCPUs (Intel Xeon), summing to 2.2 min.", "r²SCAN relaxation, 4 runs (8 atoms): from 13 s (240 k-points, 5 steps) to 31 s (504 k-points, 10 steps) on 16 vCPUs (Intel Xeon), summing to 84 s.", "r²SCAN relaxation (8 atoms, 96 k-points, 4 steps): 14 s on 4 vCPUs (Intel Xeon).", "r²SCAN single point with band energies (8 atoms, 256 k-points, bands at 218 k-points): 16 s on 16 vCPUs (Intel Xeon).", "Together these used 96 vCPU-minutes."]}}